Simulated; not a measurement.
{"step": "H2O* + Cl* → HCl* + OH*", "face": "NiSi(010)", "about": "Part of a network of reactions for the thermal atomic layer deposition of NiSi on itself. The slab was cut from the crystal at rev-vdW-DF2's lattice (a = 5.156, b = 3.364, c = 5.600 Å), and is 6.7 Å thick, with its lowest 40% of atoms held and Ni and Si outermost. In rev-vdW-DF2 its surface energy is 16% above that of the lowest face that was tried, (111), at chemical potentials midway between those of the film's equilibria with its two neighbouring solids. In rev-vdW-DF2's tests of this slab with Cl, CO and an adatom, a finer k-mesh than the energies' moved an energy of adsorption by up to 0.01 eV (0.9%), a wider cell (where the site was the same) by 0.05 eV (3.9%), and more held layers by 0.03 eV (2.3%), where the percentages are of those energies' mean size. Large adsorbates in the wide cell also shift the top atoms sideways, by up to 0.5 Å, which those tests don't cover. ", "method": "Plane-wave PAW DFT in our DFT code. rev-vdW-DF2 made the structures and vibrations, from starts that learned potentials proposed, and r²SCAN+rVV10, optB88-vdW and RPBE are single points on those structures. optB88-vdW is close kin to rev-vdW-DF2, so their agreement shows little, and RPBE has no dispersion, so it binds large fragments too weakly. A star marks what is adsorbed. Each fragment is alone in its cell on a clean face, where a film that grows is crowded and rough. Energies are electronic, with no zero-point energy unless they say so. The slab is Ni40Si40, with its lowest 32 atoms held, in a cell of 1.16 nm² by 22.5 Å, with a dipole correction. Its k-mesh is 2×2 shifted for structures and 3×3 shifted for energies, which are extrapolated from a Gaussian smearing of 0.2 eV. Each energy had a search for lower electronic states. rev-vdW-DF2's also tested for a magnet, and the other methods have spin only where it found one. Wavenumbers are with the slab held still, so by the reduced mass the stretch of a bond to one of its atoms is too low, by up to about half where that atom is much the lighter. Reactants and products are each at their lowest found, and apart, from runs that aren't among those timed here. Atoms count as bonded within 1.22 times the sum of their covalent radii plus 0.1 Å, and hollows of different stacking aren't told apart.", "search": "The learned potential PET-MAD began 36 scans and 80 guesses with the bonds half made, and refined the lowest, which it also tried at 24 other places. Another learned potential climbed from 32 copies of the lowest tops. DFT tried 3 of the lowest paths, and a lower one may exist. Moves between sites and conformers are taken to be faster than the step. One calculator jumped between all these structures, which is the likely cause of any warning on its trajectory's energy.", "known_errors": ["Against 15 barriers of small molecules on Ru, Rh, Ir and NiAl, derived from measurements (three are those of functionals that match molecular beams, one of them RPBE), the mean absolute error was 0.41 eV (46% of the mean size) in rev-vdW-DF2, 0.50 (55%) in r²SCAN+rVV10, 0.35 (39%) in optB88-vdW and 0.16 (18%) in RPBE. On average rev-vdW-DF2 put the 7 from the gas 0.56 eV (77%) too low, the 5 splittings on the surface 0.29 eV (31%) too low and the 3 recombinations 0.28 eV (22%) too high. In rev-vdW-DF2, 29 differences between them of over 0.2 eV (0.87 on average) were 58% off, and 86% had the right sign. So rev-vdW-DF2 missed our pass mark (0.2 eV and 25%, with differences under 50% off and 85% right in sign). RPBE met it. Trends between faces are barely tested. No measured case had a halogen, a precursor or a large ligand, or was on Mo or a silicide.", "A random 162 steps were searched again on PET-MAD alone, about three times as hard and from another seed. In rev-vdW-DF2 its top was over 0.1 eV lower (about 14% of a typical barrier) in 24, and that much higher in 11. Only 10 of the lower ones were converged saddles that lead to the products, and those were at most 0.5 eV lower.", "As a test of the program alone, VASP made r²SCAN+rVV10 single points on the same structures for 1099 steps of smaller fragments without spin. Its barriers differed from our DFT code's by a mean 0.004 eV (0.6% of their mean size), and by at most 0.03."], "outcome": "The top is a saddle that was converged on DFT's forces, with a negative curvature along its mode. DFT relaxations from its two sides gave the structures before and after it. Those could stop at 0.05 eV/Å, so either may be a shelf and no true minimum.", "top_above_the_reactants_eV": {"rev-vdW-DF2": 0.41, "r²SCAN+rVV10": 0.49, "optB88-vdW": 0.38, "RPBE": 0.4, "range": "0.11 eV, 26% of their mean size (0.11 eV without RPBE)"}, "reaction_energy_eV": {"rev-vdW-DF2": 0.51, "r²SCAN+rVV10": 0.6, "optB88-vdW": 0.45, "RPBE": 0.42, "range": "0.18 eV, 36% of their mean size (0.15 eV without RPBE)", "signs": "agree"}, "rates": {"about": "By transition-state theory, at kT/h over the highest in free energy of the top and the two sides, with no tunnelling, diffusion or count of equivalent paths. Where two fragments meet, a constant is per site, and is to be multiplied by both coverages. The adsorbate's atoms vibrate harmonically on a rigid slab, with imaginary modes and those under 50 cm⁻¹ raised to that, which understates the entropy of what is loosely bound.", "°C": [200, 300, 400], "forward": {"rev-vdW-DF2_zero_point_change_to_the_top_eV": -0.12, "rev-vdW-DF2_prefactor_over_the_top_at_300_°C_per_s": "4.3e+12", "log10_rate_constant_per_s": {"rev-vdW-DF2": [9.5, 10.1, 10.5], "r²SCAN+rVV10": [8.6, 9.3, 9.8], "optB88-vdW": [9.8, 10.3, 10.7], "RPBE": [9.5, 10.1, 10.5], "range": [1.2, 1.0, 0.9], "range_without_RPBE": [1.2, 1.0, 0.9]}}, "backward": {"rev-vdW-DF2_zero_point_change_to_the_top_eV": 0.0, "rev-vdW-DF2_prefactor_over_the_top_at_300_°C_per_s": "2.2e+11", "log10_rate_constant_per_s": {"rev-vdW-DF2": [12.5, 12.3, 12.1], "r²SCAN+rVV10": [12.6, 12.3, 12.1], "optB88-vdW": [12.2, 12.0, 11.8], "RPBE": [11.6, 11.5, 11.4], "range": [1.0, 0.8, 0.7], "range_without_RPBE": [0.4, 0.3, 0.3]}}}, "in_rev-vdW-DF2": {"apart": {"H2O*": "O to 1 Si", "Cl*": "Cl to 1 Si", "HCl*": "no bond to the slab", "OH*": "O to 1 Si"}, "along_the_path": {"before": {"eV_against_the_top_on_the_structures_mesh": -0.03, "parting_O1–H2_Å": 1.08, "forming_H2–Cl4_Å": 1.79, "bonded": "O to 1 Si; Cl to 1 Ni"}, "top": {"eV_against_the_top_on_the_structures_mesh": 0.0, "parting_O1–H2_Å": 1.29, "forming_H2–Cl4_Å": 1.51, "bonded": "O to 1 Si; Cl to 1 Ni"}, "after": {"eV_against_the_top_on_the_structures_mesh": -0.06, "parting_O1–H2_Å": 1.58, "forming_H2–Cl4_Å": 1.37, "bonded": "O to 1 Si; Cl to 1 Ni"}}, "at_the_top": {"bonds_to_the_slab_Å": {"O1–Si(s)": [1.77], "Cl4–Ni(s)": [2.41]}, "own_bonds_Å": {"O1–H3": 0.98, "H2–Cl4": 1.51}, "bader_charge_e": -0.76, "bader_charges_e": {"O1": -1.33, "H2": 0.5, "H3": 0.58, "Cl4": -0.51}, "work_function_eV": {"clean": 5.01, "with_it": 4.91}, "d_band_centre_of_the_bonded_atoms_when_clean_eV": -1.77, "largest_move_of_a_slab_atom_Å": 0.15, "wavenumbers_cm-1": "380i 48 103 126 180 323 493 668 777 961 1294 3576", "structure_Å": "O1 0.00 0.00 1.65; H2 1.14 -0.11 2.25; H3 -0.65 0.62 2.04; Cl4 2.62 -0.35 2.45; Si(s) 0.45 0.26 -0.04; Ni(s) 2.61 -0.62 0.05"}}, "notes": ["In rev-vdW-DF2, r²SCAN+rVV10, optB88-vdW the top lies below the reactants or the products, so the barrier is only the rise to the higher of those."], "run_times": ["a search for a fragment's poses with the learned potential PET-MAD (83 atoms): 183 s on 16 vCPUs (AMD EPYC).", "a search for a step's saddles with the learned potential PET-MAD (84 atoms): 2,808 s on 16 vCPUs (Intel Xeon).", "rev-vdW-DF2 search for a saddle and its ends in our DFT code, with the learned potential PET-MAD choosing the steps, 2 runs (84 atoms): 583 to 1,160 s each on 16 vCPUs (Intel Xeon).", "rev-vdW-DF2 relaxation of a slab in our DFT code (80 atoms): 40 s on 16 vCPUs (Intel Xeon).", "rev-vdW-DF2 single point on a slab in our DFT code, with a search for lower electronic states, 3 runs (80 to 84 atoms): 25 to 300 s each on 16 vCPUs (AMD EPYC, Intel Xeon).", "r²SCAN+rVV10 single point on a slab in our DFT code, with a search for lower electronic states, 2 runs (80 to 84 atoms): 243 to 503 s each on 16 vCPUs (Intel Xeon).", "optB88-vdW single point on a slab in our DFT code, with a search for lower electronic states, 2 runs (80 to 84 atoms): 43 to 48 s each on 16 vCPUs (Intel Xeon).", "RPBE single point on a slab in our DFT code, with a search for lower electronic states, 2 runs (80 to 84 atoms): 28 to 32 s each on 16 vCPUs (AMD EPYC).", "searches for saddles and their ends with a learned potential, and not DFT (84 atoms): 28 s on one shared H100.", "rev-vdW-DF2 force constants of an adsorbate by finite differences in our DFT code (84 atoms): 344 s on 16 vCPUs (AMD EPYC)."]}